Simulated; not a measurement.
{"formula": "CsRbZrO3", "space_group": "C2/c", "property": "spin–orbit splittings at the band edges", "method": {"name": "r²SCAN with spin–orbit coupling", "program": "dft", "known_error": "In our tests on 11 semiconductors with no atom heavier than tellurium, r²SCAN's split-off energies were typically 5% under the measured ones (in Carrier and Wei, arXiv:cond-mat/0403409), while its gaps are usually too narrow, and its spin splittings have had only one test against measurement (Sakano et al., arXiv:1205.3005)."}, "notes": ["The bands, and so the gap, were made self-consistent with spin–orbit coupling, with no atom moved.", "The crystal has an inversion, which with time reversal keeps every level twofold, so no band's spins are split.", "The remaining notes are on the crystal's structure and ground state.", "The gap in r²SCAN is typically 20 to 30% too narrow, by our tests."], "structure": {"cell": {"a": 6.682, "b": 12.991, "c": 5.969, "beta": 96.25}, "sites": [["Cs", "4e", 0, 0.2511, 0.25], ["Rb", "4e", 0, 0.5865, 0.25], ["Zr", "4e", 0, 0.9506, 0.25], ["O", "4e", 0, 0.802, 0.25], ["O", "8f", 0.1946, 0.0196, 0.4977]], "relaxed_in": "r²SCAN", "starting_structure": "a calculated one from the Alexandria database"}, "values": {"r²SCAN_gap_without_the_coupling_eV": 4.1, "r²SCAN_gap_with_the_coupling_eV": 4.1, "valence_top_at": "Γ", "conduction_bottom_at": "Γ", "valence_spin_splitting_meV": 0, "valence_spin_splitting_coefficient_α_eV_Å": 0, "conduction_spin_splitting_meV": 0, "conduction_spin_splitting_coefficient_α_eV_Å": 0}, "ground_state": {"method": "r²SCAN", "program": "dft", "energy_above_hull_meV_per_atom": 11, "magnetic_order": "none"}, "notes_on_the_results": {"notes": ["Without the coupling, neither edge is a threefold level that lies clear of the other bands, so no split-off energy is given."]}, "run_times": {"this_property": ["r²SCAN+SOC single point with band energies (12 atoms, 36 k-points, with a search for the band edges over many further k-points): 18 s on 16 vCPUs (Intel Xeon)."]}}